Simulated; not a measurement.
{"formula": "Y5Te", "space_group": "Cm", "property": "relaxed structure and formation energy", "method": {"name": "r²SCAN", "program": "dft", "known_error": "On alloys and other crystals with few anions or none in our tests, it missed measured formation enthalpies by 0.05 eV per atom and volumes by 1.5% on average. Its competing phases and elements may have used any of our builds. Put on one zero, their energies agreed within 0.13 meV per atom in nine of ten, but about one magnetic run in fifty ended in another state."}, "notes": ["A learned potential took the relaxation's first steps, and DFT finished it. No distortion of lower symmetry was looked for, except any that an order of spins or orbitals brings, so the crystal may be unstable against one.", "The values with spin–orbit coupling rest on a further run, with no atom moved and the spins started along c. All the others leave it out.", "The hull is built from a list of measured and predicted phases of these elements, in the same method. Most of those were relaxed by a learned potential and then loosely by DFT, which in a few left the potential's cell as it was.", "In our tests the cohesive energies of 22 transition metals missed by 0.4 eV per atom on average, and a compound carries its elements' errors in proportion.", "The states at the Fermi level are averaged over about 0.1 eV.", "A label such as Y1 counts that element's sites, in the structure's order.", "The formation energy is relative to hcp Y (ferromagnetic in r²SCAN, unlike the real metal; the moments lower that metal by about 40 meV per Y atom) and trigonal Te.", "Our list of phases has no other structure of this formula, so none was compared.", "r²SCAN can give a metal moments that are too large, or that the real one lacks, and can choose the wrong order."], "caution": "Some of these results are doubtful; see the notes after them.", "values": {"formation_energy_eV_per_atom": -0.411, "energy_above_hull_meV_per_atom": 116, "cohesive_energy_eV_per_atom": 4.22, "band_gap_eV": 0.0, "states_at_fermi_level_per_eV_per_atom": 0.66, "unenhanced_sommerfeld_coefficient_mJ_per_K2_per_mol_of_atoms": 1.55, "density_g_per_cm3": 4.9, "volume_Å3_per_atom": 32.32, "magnetic_order": "ferrimagnetic", "kind_of_order_is_decided_in_this_method": true, "net_moment_μB_per_formula_unit": 0.03, "formation_energy_with_spin_orbit_eV_per_atom": -0.408, "band_gap_with_spin_orbit_eV": 0.0, "states_at_fermi_level_with_spin_orbit_per_eV_per_atom": 0.67, "dimensions_of_bonding": 3, "is_polar": true, "nearest_neighbours_Å": {"Y–Te": 3.06, "Y–Y": 3.36}, "neighbours": {"Y1": "3 Te (2 at 3.16 and 1 at 3.46 Å) and 9 Y at 3.53 to 3.84 Å", "Y2": "11 Y at 3.44 to 3.84 Å", "Y3": "2 Te at 3.13 Å (75° apart) and 9 Y at 3.54 to 3.84 Å", "Y4": "2 Te at 3.06 Å and 9 Y at 3.36 to 3.83 Å", "Y5": "1 Te at 3.32 Å and 12 Y at 3.36 to 3.84 Å", "Te": "8 Y at 3.06 to 3.46 Å"}, "lowest_mixture_of_other_formulas": [{"formula": "Y8Te3", "space_group": "C2/m", "share_of_atoms": 0.611, "formation_energy_eV_per_atom": -0.863, "structure_is_from": "the Materials Project"}, {"formula": "Y", "share_of_atoms": 0.389}], "energy_above_that_mixture_meV_per_atom": 116}, "structure": {"cell": {"a": 11.93, "b": 3.825, "c": 8.669, "beta": 101.34}, "sites": [["Y", "2a", 0, 0, 0], ["Y", "2a", -0.0466, 0, 0.5857], ["Y", "2a", 0.2501, 0, 0.7482], ["Y", "2a", 0.3538, 0, 0.258], ["Y", "2a", 0.6402, 0, 0.3698], ["Te", "2a", 0.7132, 0, 1.0194]], "relaxed_in": "r²SCAN", "before_relaxation": {"source": "a calculated one from the Alexandria database", "space_group": "Cm", "cell": {"a": 12.281, "b": 3.788, "c": 8.183, "beta": 103.86}, "sites": [["Y", "2a", 0, 0, 0], ["Y", "2a", 0.005, 0, 0.5923], ["Y", "2a", 0.2929, 0, 0.7048], ["Y", "2a", 0.3513, 0, 0.2567], ["Y", "2a", 0.6366, 0, 0.3406], ["Te", "2a", 0.7057, 0, 0.9664]]}}, "notes_on_the_results": {"notes": ["The crystal's relaxation moved far from the starting structure.", "Through its 3 Te, Y1 shares edges with 2 Y, and corners with 17 Y (Y–Te–Y 68 to 142°). Through their 2 Te, Y3 and Y4 each share edges with 2 Y, and corners with 10 Y (Y–Te–Y 66 to 142°). Through its 1 Te, Y5 shares corners with 7 Y (Y–Te–Y 66 to 142°)."]}, "run_times": {"relaxation_and_ground_state": ["The learned potential PET-MAD, first guess at the structure, which DFT may not use (6 atoms): 10 s on 4 vCPUs (Intel Xeon).", "r²SCAN single point, 6 runs (6 atoms): from 17 s (225 k-points, light settings) to 3.0 min (240 k-points, spin-polarised, light settings) on 4 vCPUs (Intel Xeon), summing to 8.1 min.", "r²SCAN single point, 8 runs (spin-polarised): from 20 s (12 atoms, 120 k-points, light settings) to 3.6 min (24 atoms, 60 k-points, light settings) on 16 vCPUs, summing to 12 min.", "r²SCAN relaxation, 5 runs (spin-polarised): from 31 s (6 atoms, 200 k-points, 6 steps) to 10 min (24 atoms, 150 k-points, 2 steps) on 16 vCPUs, summing to 25 min.", "r²SCAN single point with band energies (6 atoms, 600 k-points, bands at 314 k-points, spin-polarised): 3.1 min on 16 vCPUs (Intel Xeon).", "r²SCAN single point with density of states (6 atoms, 108 k-points, 864-point k-mesh for the density of states, spin-polarised): 47 s on 16 vCPUs (Intel Xeon).", "r²SCAN+SOC single point with density of states (6 atoms, 108 k-points, 864-point k-mesh for the density of states): 42 s on 16 vCPUs (AMD EPYC).", "Together these used 11 vCPU-hours."]}}